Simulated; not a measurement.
{"formula": "RaCeBr4", "space_group": "C2/c", "property": "relaxed structure and formation energy", "method": {"name": "r²SCAN+U (U = 1 eV on Ce)", "program": "dft", "known_error": "On oxides and halides of Ce and uranium in our tests, it missed measured formation enthalpies by 0.04 eV per atom on average."}, "notes": ["The values with spin–orbit coupling rest on a further run, with no atom moved and the spins started along c. All the others leave it out.", "The hull is built from a list of measured and predicted phases of these elements, in the same method. Most of those were relaxed by a learned potential and then loosely by DFT, which in a few left the potential's cell as it was.", "The energies of the metals with a U, and of O₂, F₂ and Cl₂, each have a shift that is fitted to measured formation enthalpies.", "A label such as Br1 counts that element's sites, in the structure's order.", "The formation energy is relative to bcc Ra, Ce's fitted energy and solid Br₂.", "Our list of phases has no other structure of this formula, so none was compared.", "Nearly all the compounds of Ra from which the hull is built are copies of like elements' compounds, so a missing competing phase is likelier than usual.", "Radium has no stable isotope, so this crystal is radioactive.", "Its gap is called direct or indirect in the zone of the magnetic cell, which is twice as large as the crystal's primitive cell and folds its bands.", "The formation energy isn't corrected for spin–orbit coupling.", "In our tests on UO₂, CeO₂ and CeF₃, the gap in r²SCAN+U was about 1 to 3 eV too narrow (against the measured gaps in Chen and Kaltsoyannis, J. Phys. Chem. C 126, 11426, 2022; Lukens et al., Chemical Science, 2023; and Itoh et al., Journal of Luminescence, 2009).", "r²SCAN+U can choose the wrong magnetic order, or give one to a crystal that really has none."], "structure": {"cell": {"a": 9.896, "b": 14.387, "c": 7.1, "beta": 121.65}, "sites": [["Ra", "4e", 0, 0.1371, 0.25], ["Ce", "4e", 0, 0.5017, 0.25], ["Br", "8f", 0.1117, 0.3295, 0.5777], ["Br", "8f", 0.2077, 0.0615, 0.7826]], "relaxed_in": "r²SCAN+U (U = 1 eV on Ce)", "before_relaxation": {"source": "a guess, made by putting other elements into another crystal's structure, with its cell estimated from like compounds, by learned potentials and a fit to DFT's volumes", "space_group": "C2/c", "cell": {"a": 9.494, "b": 14.388, "c": 6.899, "beta": 115.49}, "sites": [["Ra", "4e", 0, 0.1364, 0.25], ["Ce", "4e", 0, 0.5023, 0.25], ["Br", "8f", 0.114, 0.3269, 0.5784], ["Br", "8f", 0.2034, 0.061, 0.7754]]}}, "values": {"formation_energy_eV_per_atom": -2.292, "energy_above_hull_meV_per_atom": 0, "band_gap_eV": 0.07, "gap_is_direct": true, "least_direct_gap_eV": 0.07, "density_g_per_cm3": 5.29, "volume_Å3_per_atom": 35.86, "magnetic_order": "antiferromagnetic", "kind_of_order_is_decided_in_this_method": true, "net_moment_μB_per_formula_unit": 0.0, "band_gap_with_spin_orbit_eV": 0.07, "dimensions_of_bonding": 3, "is_polar": false, "nearest_neighbours_Å": {"Ce–Br": 3.15, "Ra–Br": 3.4}, "neighbours": {"Ra": "8 Br (4 at 3.40, 2 at 3.41 and 2 at 3.46 Å)", "Ce": "8 Br (2 at 3.15 and 6 at 3.17 Å) and 2 Ce at 3.55 Å [CeBr₈ square antiprism]", "Br1": "2 Ce at 3.17 Å and 2 Ra at 3.40 and 3.41 Å", "Br2": "2 Ce at 3.15 and 3.17 Å and 2 Ra at 3.40 and 3.46 Å"}, "lowest_mixture_of_other_formulas": [{"formula": "CeBr2", "space_group": "P6_3/mmc", "share_of_atoms": 0.5, "formation_energy_eV_per_atom": -2.057, "structure_is_by_analogy": true}, {"formula": "RaBr2", "space_group": "Pnma", "share_of_atoms": 0.5, "formation_energy_eV_per_atom": -2.504, "structure_is_by_analogy": true}], "energy_above_that_mixture_meV_per_atom": -11}, "notes_on_the_results": {"notes": ["DFT reaches this structure both by itself and after a learned potential has taken the relaxation's first steps. No distortion of lower symmetry was looked for, except any that an order of spins or orbitals brings, so the crystal may be unstable against one.", "Through its 8 Br, Ra shares faces with 2 Ce, edges with 4 Ra and 3 Ce, and corners with 4 Ce. Through its 8 Br, Ce shares faces with 2 Ra and 2 Ce, edges with 3 Ra, and corners with 4 Ra.", "The relaxed crystal is itself among the listed phases, one built by analogy.", "Occupations of the f shells' natural orbitals, out of 1 for each spin, with U = 1 eV on Ce: Ce, majority 0.98, 0.31, 0.01 × 2, 0.00 × 3 and minority 0.01 × 3, 0.00 × 4.", "The electrons with a U may settle in several states, and this is the lowest that a search found in this cell. The orbitals with a U have less symmetry than the starting structure, and the atoms were free to follow. The moment on Ce is the spin alone, without the orbital moment, which opposes the spin and is usually larger.", "Spin–orbit coupling changes the gap by at most a third, and on average narrows the direct gaps by under a third of the least one, so the bands are taken not to be inverted by it."]}, "run_times": {"relaxation_and_ground_state": ["The learned potential PET-MAD, first guess at the structure, which DFT may not use (12 atoms): 11 s on 4 vCPUs (AMD EPYC).", "r²SCAN+U single point, 5 runs (12 atoms): from 2.0 min (60 k-points, light settings) to 4.5 min (24 k-points, spin-polarised) on 4 vCPUs (Intel Xeon), summing to 17 min.", "r²SCAN+U single point, 16 runs (spin-polarised, light settings): from 15 s (24 atoms, 8 k-points) to 3.5 min (24 atoms, 40 k-points) on 16 vCPUs, summing to 25 min.", "r²SCAN+U search for the lowest filling of the orbitals, 3 runs (spin-polarised, light settings): from 58 s (12 atoms, 6 k-points) to 17 min (24 atoms, 4 k-points) on 4 vCPUs (Intel Xeon), summing to 22 min.", "r²SCAN+U relaxation, 7 runs (spin-polarised): from 4.8 min (12 atoms, 90 k-points, 4 steps) to 19 min (24 atoms, 128 k-points, 3 steps) on 16 vCPUs, summing to 63 min.", "r²SCAN+U relaxation (24 atoms, 128 k-points, spin-polarised, 4 steps): 2.2 h on 32 vCPUs (Intel Xeon).", "r²SCAN+U relaxation, with its SCF unconverged, 2 runs (spin-polarised): 9.7 min (12 atoms, 36 k-points, 4 steps) and 32 min (24 atoms, 128 k-points, 2 steps) on 16 vCPUs (Intel Xeon).", "r²SCAN+U single point with band energies, 3 runs (24 atoms, spin-polarised): from 3.4 min (40 k-points, bands at 12 k-points) to 15 min (128 k-points, bands at 189 k-points) on 16 vCPUs (Intel Xeon), summing to 24 min.", "r²SCAN+U+SOC single point with band energies, 2 runs (24 atoms, 40 k-points): 28 min (bands at 12 k-points) and 84 min (with a search for the band edges over many further k-points) on 32 vCPUs (Intel Xeon).", "Together these used 173 vCPU-hours."]}}